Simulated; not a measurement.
{"formula": "Ba6Ga5O", "space_group": "R-3c", "property": "surface energy and work function", "of": {"face": "(1 0 -1 1)", "terminations": ["Ga, with Ga at 0.99 Å, Ba at 1.08 Å, Ba at 1.24 Å, Ga at 1.35 Å and Ba at 1.62 Å beneath it as cut", "Ba, with Ba at 0.89 Å and O at 1.79 Å beneath it as cut"]}, "method": {"name": "r²SCAN on a slab", "program": "dft", "known_error": "In our r²SCAN tests on four faces of Fe and Ni, work functions were 0.25 to 1.0 eV too low, and Fe's mean surface energy matched measurement; other magnets' are untested."}, "notes": ["The slab was started in the crystal's magnetic order, and no other was tried at the face.", "The surface stress is rough: in our test on one face of a metal, it went from 0.8 to 1.9 N/m with the mesh and the thickness.", "The cut isn't flat, but goes round some atoms.", "The cut breaks 10.8 Ba–Ga (3.43 to 3.52 Å) and 0.9 Ba–O (2.76 Å) bonds per nm², for the two new faces together.", "The slab's two sides differ, so its energy and stress are their means, and any pair of numbers is in the order of the terminations.", "The slab is bare and stoichiometric. A learned potential (PET-OMat) chose its cut and starting positions, from which r²SCAN relaxed it, with its middle held. A reconstruction may have been missed, and no other thickness was tried."], "caution": "The crystal's structure or ground state is in some doubt; see the notes after the results.", "structure": {"cell": {"a": 7.883, "c": 41.599}, "sites": [["Ba", "36f", 0.0068, 0.4371, 0.2035], ["Ga", "12c", 0, 0, 0.1969], ["Ga", "18e", 0.7999, 0, 0.25], ["O", "6b", 0, 0, 0]], "relaxed_in": "r²SCAN", "starting_structure": "a guess, made by putting other elements into another crystal's structure, and relaxing or resizing it with learned potentials", "slab": {"atoms": 48, "thickness_A": 13.5, "surface_cell": {"a": 7.88, "b": 14.59, "gamma": 105.7}}}, "values": {"mean_surface_energy_J_per_m2": 0.65, "work_function_eV": [2.8, 2.54], "mean_tensile_surface_stress_averaged_over_directions_N_per_m": 0.5, "outer_atoms_move_out_from_slab_middle_A": [{"Ga": -0.26}, {"Ba": -0.15}]}, "ground_state": {"method": "r²SCAN", "program": "dft", "energy_above_hull_meV_per_atom": 0, "magnetic_order": "ferromagnetic", "kind_of_order_is_decided_in_this_method": false}, "notes_on_the_results": {"notes": ["Another cut of this face gives 0.63 J/m².", "The remaining notes are on the crystal's structure and ground state.", "The magnetic order is undecided, since the lowest states are too close to rank with confidence. DFT often gives a metal weak moments that the real one lacks, so this one's may not be real."]}, "run_times": {"this_property": ["The learned potential PET-OMat, first guess at the structure, which DFT may not use (24 atoms): 9 s on 4 vCPUs (AMD EPYC).", "The learned potential PET-OMat, screening and relaxations of candidate slabs, 4 runs: from 59 s (at most 96 atoms, 1 face) to 5.7 min (at most 96 atoms, 12 faces) on 16 vCPUs, summing to 12 min.", "r²SCAN relaxation in a fixed cell, 6 runs (spin-polarised, cell with vacuum): from 84 s (24 atoms, 25 k-points, 4 steps) to 9.1 min (48 atoms, 15 k-points, 7 steps) on 16 vCPUs (AMD EPYC), summing to 35 min.", "r²SCAN relaxation in a fixed cell (96 atoms, 9 k-points, spin-polarised, cell with vacuum, 10 steps): 19 min on 32 vCPUs (AMD EPYC).", "r²SCAN single point, 12 runs (spin-polarised): from 83 s (24 atoms, 49 k-points, cell with vacuum) to 20 min (96 atoms, 16 k-points, cell with vacuum) on 16 vCPUs (AMD EPYC), summing to 84 min.", "Together these used 45 vCPU-hours.", "These runs were for 7 cuts of its faces together."]}}